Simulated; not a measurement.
{"formula": "YSc3Ag2", "space_group": "Pmc2_1", "property": "electric field gradients and quadrupole couplings", "method": {"name": "r²SCAN", "program": "our DFT code", "known_error": "In our tests on 74 crystals, 83 quadrupole couplings of various elements lay typically 10% from the measured ones, and within 25% four times in five, though small ones can be far off."}, "notes": ["The gradients are for atoms at rest. Vzz is the tensor's principal value of largest size. A coupling is the size of eQVzz/h, for the isotope's tabulated quadrupole moment Q (Stone, IAEA, INDC(NDS)-0833, 2021). A site's number counts its element's sites in the structure's order."], "caution": "Some of these results are doubtful; see the notes after them.", "values": {"sites": {"Y": {"Vzz_1e21_V_per_m2": -2.17, "asymmetry": 0.27}, "Sc1": {"Vzz_1e21_V_per_m2": 1.79, "asymmetry": 0.4, "Vzz_axis": "towards a neighbouring Ag", "isotope": "45Sc", "quadrupole_coupling_size_MHz": 9.5, "highest_NQR_line_MHz": 2.0}, "Sc2": {"Vzz_1e21_V_per_m2": 1.52, "asymmetry": 0.27, "Vzz_axis": "towards a neighbouring Ag", "isotope": "45Sc", "quadrupole_coupling_size_MHz": 8.07, "highest_NQR_line_MHz": 1.72}, "Sc3": {"Vzz_1e21_V_per_m2": -1.21, "asymmetry": 0.45, "Vzz_axis": "along c", "isotope": "45Sc", "quadrupole_coupling_size_MHz": 6.45, "highest_NQR_line_MHz": 1.35}, "Ag1": {"Vzz_1e21_V_per_m2": -9.01, "asymmetry": 0.75}, "Ag2": {"Vzz_1e21_V_per_m2": 8.64, "asymmetry": 0.61}}}, "structure": {"cell": {"a": 4.808, "b": 8.537, "c": 6.767}, "sites": [["Y", "2a", 0, 0.0659, 0], ["Sc", "2a", 0, 0.3336, 0.3693], ["Sc", "2b", 0.5, 0.1818, 0.6672], ["Sc", "2b", 0.5, 0.4372, 0.0404], ["Ag", "2a", 0, 0.3559, 0.7713], ["Ag", "2b", 0.5, 0.1518, 0.265]], "relaxed_in": "r²SCAN", "starting_structure": "a calculated one from the Alexandria database"}, "ground_state": {"method": "r²SCAN", "program": "our DFT code", "energy_above_hull_meV_per_atom": 14, "magnetic_order": "none"}, "repeats": [{"of": "a calculation of field gradients", "report": ["Electric field gradients at Sc, by VASP in r²SCAN, for the crystal at rest. Vzz is the tensor's principal value of largest size, in 10²¹ V/m², and η its asymmetry. C_Q is the size of eQVzz/h, for ⁴⁵Sc, which has spin 7/2 and Q = −220 mb. Every atom is held where it was in our DFT code's calculation of the field gradients.", "Sc1: Vzz = +1.85 towards a neighbouring Ag and η = 0.39, so ⁴⁵Sc has C_Q = 9.86 MHz and its highest NQR line at 2.08 MHz.", "Sc2: Vzz = +1.59 towards a neighbouring Ag and η = 0.20, so ⁴⁵Sc has C_Q = 8.44 MHz and its highest NQR line at 1.80 MHz.", "Sc3: Vzz = −1.22 along c and η = 0.50, so ⁴⁵Sc has C_Q = 6.49 MHz and its highest NQR line at 1.36 MHz.", "Of these sites Sc1 counts, since its gradient is the largest.", "Vzz at other sites: Y −2.01, Ag1 −8.90, Ag2 +8.59.", "In our tests in r²SCAN, gradients of over 10²¹ V/m² differed between the two codes by 2.5% in the median, and by 14% or more at one site in ten.", "The number of sites follows from the structure, which the repeat holds, so it isn't checked."]}], "notes_on_the_results": {"notes": ["At Y, Ag1 and Ag2, a coarser mesh of k-points may change the gradient by up to a quarter, or by 0.04 × 10²¹ V/m² where it is small."]}, "run_times": {"this_property": ["Our DFT code, r²SCAN single point with electric field gradients, 2 runs (12 atoms): 20 s (320 k-points) and 34 s (700 k-points) on 16 vCPUs (AMD EPYC)."]}}